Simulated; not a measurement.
{"formula": "ZnCoGeO4", "space_group": "P4_122", "property": "relaxed structure and formation energy", "method": {"name": "r²SCAN+U (U = 2.3 eV on Co)", "program": "dft", "known_error": "On oxides and halides with a U in our tests, it missed measured formation enthalpies by 0.03 eV per atom and volumes by 1% on average. Its competing phases and elements may have used any of our builds. Put on one zero, their energies agreed within 0.13 meV per atom in nine of ten, but about one magnetic run in fifty ended in another state."}, "notes": ["A learned potential took the relaxation's first steps, and DFT finished it. No distortion of lower symmetry was looked for, except any that an order of spins or orbitals brings, so the crystal may be unstable against one.", "The hull is built from a list of measured and predicted phases of these elements, in the same method. Most of those were relaxed by a learned potential and then loosely by DFT, which in a few left the potential's cell as it was.", "The energies of the metals with a U, and of O₂, F₂ and Cl₂, each have a shift that is fitted to measured formation enthalpies.", "A label such as O1 counts that element's sites, in the structure's order.", "The formation energy is relative to hcp Zn, Co's fitted energy, diamond Ge and O₂'s fitted energy.", "Its gap is called direct or indirect in the zone of the magnetic cell, which is twice as large as the crystal's primitive cell and folds its bands.", "In our tests on oxides, the gap in r²SCAN with a U missed measured ones by 0.5 eV on average, and was about as often too wide as too narrow.", "r²SCAN+U can choose the wrong magnetic order, or give one to a crystal that really has none."], "caution": "Some of these results are doubtful; see the notes after them.", "structure": {"cell": {"a": 5.956, "c": 8.266}, "sites": [["Zn", "4a", 0, 0.2438, 0], ["Co", "4c", 0.2507, 0.2507, 0.375], ["Ge", "4b", 0.5, 0.2487, 0], ["O", "8d", 0.0348, 0.2712, 0.7468], ["O", "8d", 0.2711, 0.4812, 0.9803]], "relaxed_in": "r²SCAN+U (U = 2.3 eV on Co)", "before_relaxation": {"source": "a calculated one from the Open Quantum Materials Database", "space_group": "P4_122", "cell": {"a": 5.943, "c": 8.283}, "sites": [["Zn", "4a", 0, 0.2432, 0], ["Co", "4c", 0.2514, 0.2514, 0.375], ["Ge", "4b", 0.5, 0.2472, 0], ["O", "8d", 0.0309, 0.2702, 0.7465], ["O", "8d", 0.2698, 0.4817, 0.9814]]}}, "values": {"formation_energy_eV_per_atom": -1.702, "energy_above_hull_meV_per_atom": 30, "band_gap_eV": 2.42, "gap_is_direct": false, "least_direct_gap_eV": 2.45, "density_g_per_cm3": 5.91, "volume_Å3_per_atom": 10.47, "magnetic_order": "antiferromagnetic", "kind_of_order_is_decided_in_this_method": true, "net_moment_μB_per_formula_unit": 0.0, "dimensions_of_bonding": 3, "is_polar": false, "nearest_neighbours_Å": {"Ge–O": 1.87, "Co–O": 1.98, "Zn–O": 2.04}, "neighbours": {"Zn": "6 O (2 at 2.04, 2 at 2.11 and 2 at 2.15 Å) [ZnO₆ octahedron, angles 78 to 105°]", "Co": "4 O (2 at 1.98 and 2 at 2.00 Å) [CoO₄ tetrahedron, angles 105 to 112°]", "Ge": "6 O (2 at 1.87, 2 at 1.91 and 2 at 1.95 Å) [GeO₆ octahedron, angles 80 to 94°]", "O1": "1 Ge at 1.87 Å, 1 Co at 1.98 Å and 2 Zn at 2.04 and 2.11 Å", "O2": "2 Ge at 1.91 and 1.95 Å, 1 Co at 2.00 Å and 1 Zn at 2.15 Å"}, "shortest_distances_of_other_pairs_Å": {"Zn–Zn": 2.91, "Ge–Ge": 2.96, "Zn–Ge": 2.97, "Co–Ge": 3.44, "Zn–Co": 3.44, "Co–Co": 3.62}, "lowest_mixture_of_other_formulas": [{"formula": "Co2GeO4", "space_group": "Fd-3m", "share_of_atoms": 0.5, "formation_energy_eV_per_atom": -1.586, "structure_is_from": "the Materials Project"}, {"formula": "Zn2GeO4", "space_group": "P4_122", "share_of_atoms": 0.5, "formation_energy_eV_per_atom": -1.838, "structure_is_from": "Alexandria"}], "energy_above_that_mixture_meV_per_atom": 10}, "notes_on_the_results": {"notes": ["Through its 6 O, Zn shares edges with 2 Zn and 4 Ge, and corners with 6 Co. Through its 4 O, Co shares corners with 6 Zn and 6 Ge. Through its 6 O, Ge shares edges with 4 Zn and 2 Ge, and corners with 6 Co.", "The crystal lies 30 meV per atom above another structure of this formula, one from OQMD in space group P4_122 too but with its atoms arranged differently. That structure has a formation energy of −1.733 eV per atom and 10.4 Å³ per atom, and is listed with 28 atoms in its primitive cell. On its own mesh of k-points, that structure's gap is 2.0 eV in r²SCAN+U (a full calculation may find another magnetic order, and a gap that differs by about 1 eV).", "The Zn₂GeO₄ in the mixture lies 8 meV per atom below a measured form, which is in space group R-3 (COD 9014631).", "Occupations of the d shells' natural orbitals, out of 1 for each spin, with U = 2.3 eV on Co: Co, majority 1.00 × 2, 0.99 × 3 and minority 1.00, 0.99, 0.10, 0.09, 0.08.", "The electrons with a U may settle in several states, and this is the lowest that a search found in this cell."]}, "run_times": {"relaxation_and_ground_state": ["The learned potential PET-OMat, first guess at the structure, which DFT may not use (28 atoms): 12 s on 4 vCPUs (AMD EPYC).", "r²SCAN+U single point, 7 runs (28 atoms): from 13 s (36 k-points, light settings) to 33 s (36 k-points, spin-polarised) on 4 vCPUs (Intel Xeon), summing to 2.6 min.", "r²SCAN+U single point, 15 runs (spin-polarised): from 13 s (56 atoms, 12 k-points, light settings) to 68 s (56 atoms, 96 k-points) on 16 vCPUs, summing to 7.7 min.", "r²SCAN+U search for the lowest filling of the orbitals, 2 runs (spin-polarised, light settings): 43 s (56 atoms, 4 k-points) and 1.9 min (28 atoms, 8 k-points) on 4 vCPUs (Intel Xeon).", "r²SCAN+U relaxation (28 atoms, 36 k-points, spin-polarised, 6 steps): 28 s on 16 vCPUs (Intel Xeon).", "r²SCAN+U single point with band energies, 2 runs (56 atoms, 96 k-points, spin-polarised): 77 s (bands at 8 k-points) and 81 s (bands at 43 k-points) on 16 vCPUs (AMD EPYC).", "Together these used 3.2 vCPU-hours."]}}